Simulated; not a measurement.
{"formula": "C10H10Br2Cl4CoN2", "space_group": "P-1", "property": "orbital make-up of the electronic states", "method": {"name": "r²SCAN+rVV10, with Löwdin's projections of the states", "program": "our DFT code", "known_error": "In our tests on 61 crystals, our DFT code and VASP agreed within 0.05 eV on a centre and 1 point on a share nine times in ten, but another choice of orbitals often changes a share by 10 to 60% of itself, and typically moves a centre by 0.1 eV, or by 0.3 for an early metal's d and 0.7 for a metal's p."}, "notes": ["Our DFT code projects the states on free atoms' orbitals, made orthogonal by Löwdin's method, and our own script averages over energy, so counts and shares are approximate.", "A shell's centre is the mean energy of the middle 80% of its filled states, over all its element's atoms, and its marks are the means around their 10% and 90% points. Its count includes its share of the bonds, so a formally empty shell has one too.", "Energies are from the valence-band top, and states are counted down to −12 eV. A shell may have gaps between its marks, so its centre is a mean and needn't be a level. Weight in a distant band can pull a mark far out, and the centre too.", "The shares of the highest filled and the lowest empty state are means over any states that are degenerate with them. Those within 0.3 eV can differ, since a flatter band nearby can outweigh that state.", "The rest of the states lies in shells that aren't named, such as most elements' outer s, or in no orbital, as between the atoms. Most metals' empty p shells aren't projected on, so their neighbours' counts and shares take in part of that weight.", "These states are calculated without spin–orbit coupling, which would split Br 4p.", "The remaining notes are on the crystal's structure and ground state.", "Without a U, the gap in r²SCAN+rVV10 of a compound with moments on an open d shell can be several times too narrow.", "r²SCAN+rVV10 can choose the wrong magnetic order, or give one to a crystal that really has none."], "caution": "Some of these results are doubtful; see the notes after them.", "structure": {"cell": {"a": 6.754, "b": 8.965, "c": 13.426, "alpha": 86.11, "beta": 84.1, "gamma": 86.61}, "sites": [["N", "2i", 0.0693, 0.3627, 0.1096], ["N", "2i", 0.1556, 0.2805, 0.6008], ["H", "2i", 0.0593, 0.9383, 0.1101], ["H", "2i", 0.0657, 0.1235, 0.3541], ["H", "2i", 0.0759, 0.4767, 0.1108], ["H", "2i", 0.112, 0.594, 0.4001], ["H", "2i", 0.1779, 0.3174, 0.6705], ["H", "2i", 0.2179, 0.629, 0.8206], ["H", "2i", 0.3576, 0.0711, 0.0335], ["H", "2i", 0.3553, 0.3511, 0.0382], ["H", "2i", 0.3704, 0.0464, 0.4347], ["H", "2i", 0.4213, 0.1561, 0.6005], ["Co", "2i", 0.4222, 0.6566, 0.2061], ["C", "2i", 0.0112, 0.673, 0.4405], ["C", "2i", 0.0459, 0.7286, 0.5302], ["C", "2i", 0.0616, 0.0592, 0.1094], ["C", "2i", 0.0964, 0.7023, 0.8501], ["C", "2i", 0.0905, 0.1687, 0.4244], ["C", "2i", 0.1019, 0.8559, 0.8495], ["C", "2i", 0.2283, 0.1328, 0.0671], ["C", "2i", 0.2302, 0.2865, 0.0683], ["C", "2i", 0.2617, 0.1244, 0.4702], ["C", "2i", 0.2921, 0.1823, 0.5596], ["Br", "2i", 0.2806, 0.6634, 0.5883], ["Br", "2i", 0.3369, 0.9463, 0.7957], ["Cl", "2i", 0.2384, 0.3461, 0.816], ["Cl", "2i", 0.2909, 0.6743, 0.058], ["Cl", "2i", 0.2968, 0.8569, 0.291], ["Cl", "2i", 0.3388, 0.4414, 0.2925]], "relaxed_in": "r²SCAN+rVV10", "starting_structure": "a measured one from the Crystallography Open Database"}, "values": {"filled_shells": {"N 2p": {"electrons_per_atom": 2.8, "centre_eV": -7.33, "lower_mark_eV": -10.4, "upper_mark_eV": -3.9}, "H 1s": {"electrons_per_atom": 0.6, "centre_eV": -7.16, "lower_mark_eV": -10.0, "upper_mark_eV": -5.1}, "Co 3d": {"electrons_per_atom": 7.3, "centre_eV": -2.1, "lower_mark_eV": -4.3, "upper_mark_eV": 0.0}, "C 2p": {"electrons_per_atom": 2.5, "centre_eV": -6.06, "lower_mark_eV": -9.1, "upper_mark_eV": -2.7}, "Br 4p": {"electrons_per_atom": 4.9, "centre_eV": -3.34, "lower_mark_eV": -6.4, "upper_mark_eV": -1.9}, "Cl 3p": {"electrons_per_atom": 5.6, "centre_eV": -2.61, "lower_mark_eV": -4.1, "upper_mark_eV": -1.3}}, "shares_within_0.3_eV_of_the_valence_band_top_percent": {"Co 3d": 79, "Cl 3p": 19, "C 2p": 1, "the rest": 1}, "shares_within_0.3_eV_of_the_conduction_band_bottom_percent": {"C 2p": 71, "N 2p": 22, "Co 3d": 1, "Cl 3p": 1, "the rest": 4}, "shares_of_the_highest_filled_state_percent": {"Co 3d": 77, "Cl 3p": 21, "the rest": 1}, "shares_of_the_lowest_empty_state_percent": {"C 2p": 71, "N 2p": 21, "Co 3d": 2, "Cl 3p": 1, "the rest": 4}, "other_spins_edge_below_the_valence_band_top_eV": 0.97, "other_spins_edge_above_the_conduction_band_bottom_eV": 0.02, "top_and_bottom_have_opposite_spins": false}, "ground_state": {"method": "r²SCAN+rVV10", "program": "our DFT code", "energy_above_hull_meV_per_atom": 209, "magnetic_order": "ferromagnetic", "kind_of_order_is_decided_in_this_method": false}, "notes_on_the_results": {"notes": ["What a shell has below the lowest energy that is counted, as in the 2s bands of N, O and F, is left out, so its count can be short. That limit may run through a band here, so the marks and centres of N 2p may depend on it.", "The remaining notes are on the crystal's structure and ground state.", "The magnetic order is undecided, since the lowest states are too close to rank with confidence."]}, "run_times": {"this_property": ["Our DFT code, r²SCAN+rVV10 single point with density of states (58 atoms, 36 k-points, 315-point k-mesh for the density of states, spin-polarised): 11 min on 16 vCPUs (Intel Xeon)."]}}